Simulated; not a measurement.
{"formula": "K2Zn(CN)4", "space_group": "Fd-3m", "property": "the elastic constants, and the bulk, shear and Young's moduli", "method": {"name": "small strains, starting from the crystal as relaxed in PBE+D3", "program": "our DFT code", "run_in": "PBE+D3", "as_run": ["Our DFT code strained the relaxed crystal, in PBE+D3."], "in_general": "The cell is strained slightly along each independent direction, its atoms are relaxed, and the elastic constants are read from the stresses, in the ground state's own method and magnetic order. The moduli are Hill's means for a dense polycrystal at 0 K. They say how a perfect crystal gives at first, and nothing of when it yields or breaks. Our DFT code, VASP or ABINIT gives the forces and stresses, and our own scripts fit the constants to them. Outside our DFT code they also relax the atoms, and they correct VASP's stress for its cutoff."}, "notes": ["Our DFT code strained the relaxed crystal, in PBE+D3."], "structure": {"origin_choice": 2, "cell": {"a": 12.523}, "sites": [["K", "16c", 0, 0, 0], ["Zn", "8b", 0.375, 0.375, 0.375], ["C", "32e", 0.2829, 0.2829, 0.2829], ["N", "32e", 0.229, 0.229, 0.229]], "relaxed_in": "PBE+D3", "starting_structure": "a calculated one from the Materials Project"}, "values": {"bulk_modulus_in_GPa": 17, "shear_modulus_in_GPa": 4, "Young's_modulus_in_GPa": 11}, "notes_on_the_results": {"notes": ["Elastic constants in GPa (atoms relaxed under strains of about 1%): C₁₁ = 25.2, C₁₂ = 13.5, C₄₄ = 3.1.", "A polycrystal, by Hill's mean: bulk modulus 17.4 GPa, shear modulus 4.0 GPa, Young's modulus 11.2 GPa, Poisson's ratio 0.39."]}, "run_times": {"this_calculation": ["Our DFT code, PBE+D3 relaxation in a fixed cell for the elastic constants, 2 runs (22 atoms, 4×4×4 k-mesh, 4 steps): 12 to 18 s each on 16 vCPUs (AMD EPYC).", "Our DFT code, PBE+D3 relaxation in a fixed cell for the elastic constants (22 atoms, 4×4×4 k-mesh, 1 step): 17 s on 4 vCPUs (Intel Xeon).", "Together these used 9.1 vCPU-minutes."]}}